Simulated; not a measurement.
{"formula": "MnPt4", "space_group": "I4/m", "property": "Bader charges", "method": {"name": "r²SCAN, with Bader's analysis of the density", "program": "our DFT code", "known_error": "In our tests on over 100 crystals, our DFT code's and VASP's mean charges of an element differed by 0.01 e in the median, and by about 0.3 e at most, in perchlorates, where our DFT code's match a calculation with all the electrons."}, "notes": ["A Bader charge is not an oxidation state: in a salt it's usually smaller, and in an alloy it also counts how the atoms share the space.", "Our own script averages the atoms' charges, and gives any maximum of the density on a bond between two like atoms of a non-metal or metalloid to those atoms.", "Electrons between the atoms, as in an electride, count as an atom's unless the density has a maximum there.", "The values leave out spin–orbit coupling.", "The remaining notes are on the crystal's structure and ground state.", "r²SCAN can give a metal moments that are too large, or that the real one lacks, and can choose the wrong order."], "structure": {"cell": {"a": 6.203, "c": 3.928}, "sites": [["Mn", "2a", 0, 0, 0], ["Pt", "8h", 0.1995, 0.3953, 0]], "relaxed_in": "r²SCAN", "starting_structure": "a calculated one from the Alexandria database"}, "values": {"mean_charges_e": {"Mn": 1.11, "Pt": -0.28}, "mean_basin_volumes_Å3": {"Mn": 9.7, "Pt": 16.5}}, "ground_state": {"method": "r²SCAN", "program": "our DFT code", "energy_above_hull_meV_per_atom": 68, "magnetic_order": "antiferromagnetic"}, "run_times": {"this_property": ["Our DFT code, r²SCAN single point with Bader charges (10 atoms, 648 k-points, spin-polarised): 40 s on 16 vCPUs (AMD EPYC)."]}}